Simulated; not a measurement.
{"formula": "Ti12CuIn3", "space_group": "P4/mmm", "property": "orbital make-up of the electronic states", "method": {"name": "r²SCAN, with Löwdin's projections of the states", "program": "our DFT code", "known_error": "In our tests on 61 crystals, our DFT code and VASP agreed within 0.05 eV on a centre and 1 point on a share nine times in ten, but another choice of orbitals often changes a share by 10 to 60% of itself, and typically moves a centre by 0.1 eV, or by 0.3 for an early metal's d and 0.7 for a metal's p."}, "notes": ["Our DFT code projects the states on free atoms' orbitals, made orthogonal by Löwdin's method, and our own script averages over energy, so counts and shares are approximate.", "A shell's centre is the mean energy of the middle 80% of its filled states, over all its element's atoms, and its marks are the means around their 10% and 90% points. Its count includes its share of the bonds, so a formally empty shell has one too.", "Energies are from the Fermi level, and states are counted down to −12 eV, or −17 for Ti 3d, In 5s and In 5p. A shell may have gaps between its marks, so its centre is a mean and needn't be a level. Weight in a distant band can pull a mark far out, and the centre too.", "Densities of states are of both spins, and are converged to about 5%, except beside narrow peaks and in dips. Those at the Fermi level are averaged over about 0.1 eV, so beside a steep edge they take in its tail.", "The rest of the states lies in shells that aren't named, such as most elements' outer s, or in no orbital, as between the atoms. Most metals' empty p shells aren't projected on, so their neighbours' counts and shares take in part of that weight.", "These states are calculated without spin–orbit coupling, which would split In 5p.", "The remaining notes are on the crystal's structure and ground state.", "r²SCAN can give a metal moments that are too large, or that the real one lacks, and can choose the wrong order."], "caution": "The crystal's structure or ground state is in some doubt; see the notes after the results.", "structure": {"cell": {"a": 4.168, "c": 16.377}, "sites": [["Ti", "1a", 0, 0, 0], ["Ti", "1b", 0, 0, 0.5], ["Ti", "2g", 0, 0, 0.2375], ["Ti", "4i", 0, 0.5, 0.1115], ["Ti", "4i", 0, 0.5, 0.3688], ["Cu", "1c", 0.5, 0.5, 0], ["In", "1d", 0.5, 0.5, 0.5], ["In", "2h", 0.5, 0.5, 0.2401]], "relaxed_in": "r²SCAN", "starting_structure": "a calculated one from the Alexandria database"}, "values": {"filled_shells": {"Ti 3d": {"electrons_per_atom": 2.9, "centre_eV": -1.36, "lower_mark_eV": -3.2, "upper_mark_eV": -0.3}, "Cu 3d": {"electrons_per_atom": 9.6, "centre_eV": -3.26, "lower_mark_eV": -3.7, "upper_mark_eV": -2.4}, "In 5s": {"electrons_per_atom": 1.2, "centre_eV": -6.39, "lower_mark_eV": -7.6, "upper_mark_eV": -3.7}, "In 5p": {"electrons_per_atom": 2.8, "centre_eV": -2.49, "lower_mark_eV": -4.6, "upper_mark_eV": -1.0}}, "states_at_the_fermi_level_per_eV_per_atom": 0.7, "mean_states_per_eV_per_atom_in_ranges_from_the_fermi_level": {"−1.5 to 0 eV": 1.05, "−0.3 to 0 eV": 0.79, "0 to 0.3 eV": 0.89, "0 to 1.5 eV": 1.08}, "shares_at_the_fermi_level_percent": {"Ti 3d": 85, "In 5p": 5, "Cu 3d": 2, "the rest": 9}, "states_at_the_fermi_level_per_eV_per_atom_of_its_element": {"Ti 3d": 0.79, "Cu 3d": 0.17, "In 5s": 0.011, "In 5p": 0.18}}, "ground_state": {"method": "r²SCAN", "program": "our DFT code", "energy_above_hull_meV_per_atom": 41, "magnetic_order": "ferrimagnetic", "kind_of_order_is_decided_in_this_method": false}, "notes_on_the_results": {"notes": ["Within 1.5 eV of the Fermi level the density of states, per eV and atom and averaged over about 0.1 eV, is highest (1.45) at the lower end of that range. Within 1.5 eV of the Fermi level it is lowest (0.70) at +0.05 eV.", "The remaining notes are on the crystal's structure and ground state.", "The magnetic order is undecided, since the runs disagree on how the lowest states rank."]}, "run_times": {"this_property": ["Our DFT code, r²SCAN single point with density of states (16 atoms, 243 k-points, 1,024-point k-mesh for the density of states, spin-polarised): 61 s on 16 vCPUs (AMD EPYC)."]}}